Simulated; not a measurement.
{"material": "amorphous SiO₂/largely crystalline HfO₂ with an oxide layer of 75% Mo and 25% Sc", "family": "dipole layers between amorphous silica and largely crystalline hafnia", "design": {"dopant": "Sc", "codopant": "Mo", "share": 75}, "added_cations_1e14_per_cm2": {"Mo": 5.44, "Sc": 1.81}, "method": "Learned potentials made this structure. NEP89 quenched the two films, and PET-MAD relaxed them, and then, with every mass set to 25 u, melted the middle of the stack at 5000 K, held it at 3200 K for 4.5 ps, cooled it to 1400 K in 9 ps and then to 100 K, and relaxed it. r²SCAN at 500 eV (PAW, Γ point, dipole correction) then relaxed it for up to 12 steps, towards 0.12 eV/Å. Atoms tagged 0 stayed where the potentials put them, and those tagged 2 moved as one body. The undoped stacks' and crystalline oxides' values were calculated beforehand in the DFT code, with the same PAW files. A threshold shift is the vacuum step of a blank, which is the same stack with a layer of HfO₂, less this stack's.", "check_against_measurements": "This method missed its check: for six elements, differences between mean shifts were 0.32 V off, where 0.25 was allowed and predicting no change gives 0.44. That supports a large change's direction, and not its size. The other quantities are unchecked. No measured shift was compared for Mo. Measured with Sc alone, in other stacks: −0.05 V for a whole film of its oxide, with fixed charge taken out (Adachi et al., ECS Transactions 11(4), 157, 2007).", "limits": "There is no silicon channel, gate metal or fixed charge, and the layer was put at the interface by hand. The potentials have no explicit long-range electrostatics. PET-MAD's energies favour large dipoles more than r²SCAN's do, so it probably exaggerates differences between layers. The slab's free faces can set its gap. The melt's height is fixed by an assumed volume for each oxide, which the added thickness mostly repeats.", "note": "This is one small glass. Its step scatters from glass to glass by 0.6 to 1.2 V, depending on the layer, so only the mean of many is a prediction. A state's shares are as the DFT code divides it among the atoms, and another division would give other shares.", "zero_of_the_shifts": "The blank only adds HfO₂ to HfO₂, which should shift nothing, yet its vacuum step lies 0.26 ± 0.05 V from that of the stack with no layer, for an unknown cause. So the zero of these shifts is unsure by about that much, and those from the blank were mostly more negative than the measured ones. This layer's mean shift is negative from the blank and positive from the stack with no layer, so the calculation doesn't show which way it moves a threshold.", "threshold_shift_of_all_cells_V": {"mean": -0.142, "standard_error": 0.07, "cells": 127, "mean_from_the_stack_with_no_layer": 0.121}, "r2SCAN": {"vacuum_step_hafnia_less_silica_eV": -1.301, "slab_gap_eV": 2.532, "highest_filled_state_shares": {"O": 0.95, "Si": 0.0, "Hf": 0.05, "Mo": 0.0, "Sc": 0.0}, "lowest_empty_state_shares": {"O": 0.39, "Si": 0.0, "Hf": 0.04, "Mo": 0.55, "Sc": 0.02}, "threshold_shift_V": -0.199, "largest_force_left_eV_per_angstrom": 1.57, "dopants": {"Mo": {"effective_coordination_number": 4.09, "oxygen_bond_angstrom": 1.791, "share_of_its_oxygens_on_Si": 0.19, "share_of_its_oxygens_on_Hf": 0.63}, "Sc": {"effective_coordination_number": 4.5, "oxygen_bond_angstrom": 2.044, "share_of_its_oxygens_on_Si": 0.36, "share_of_its_oxygens_on_Hf": 0.55}}, "Si_O_Si_bridges": 45, "oxygens_on_one_Si": 8, "O_O_bonds": 0}, "structure_from_the_learned_potentials": {"cell_angstrom": [10.5, 10.5, 30.0], "elements": "O Si O O O O Si O O O Si O O O Si O O Si O Si O Si O O O Si O Si Si O Si Si O O O O Si O O O O O Si O O O O O Si Si Si Si O O O O O O O O Si O O Si Si Si O O Si O Si O O Hf O Hf Hf Hf Hf O Hf O Hf Hf O O Hf O Hf O Hf O Hf O O Hf O O O Hf O Hf O O O O O O O O O O Hf O O O O O O O O O O O Hf Hf Hf O Hf O O Hf O O O O Hf O Hf O Hf O O O O O Mo Mo O O O O O O O O Mo O O O O O Sc O O Mo O O Mo O O Mo Sc", "tags": "01010000100110100100010101110100001000111101111011010101101111101001001111221122122112121211222211111221222112212122211112221221111212111222212111111111111111111111111111111", "positions_angstrom": [[2.121, 7.28, 5.068], [6.286, 8.595, 9.808], [10.264, 1.556, 7.803], [3.151, 1.798, 14.362], [2.691, 8.242, 7.558], [8.355, 8.876, 6.623], [4.831, 10.38, 5.952], [0.05, 10.174, 5.842], [5.334, 2.729, 12.938], [6.27, 8.581, 8.191], [0.687, 0.964, 6.58], [2.475, 9.249, 11.2], [1.349, 2.773, 9.872], [10.127, 7.461, 5.439], [1.139, 8.363, 10.989], [0.096, 8.623, 7.855], [5.405, 4.219, 6.218], [6.126, 5.584, 9.853], [1.073, 3.748, 7.408], [0.381, 2.865, 8.562], [3.674, 9.359, 5.374], [8.157, 5.678, 13.986], [3.021, 3.514, 5.545], [7.722, 9.156, 10.305], [0.8, 4.905, 5.084], [5.631, 4.308, 12.641], [7.08, 4.722, 13.287], [3.906, 1.937, 12.946], [0.868, 6.426, 5.652], [5.57, 4.603, 11.022], [1.425, 3.586, 5.833], [3.498, 0.993, 8.175], [4.831, 1.484, 5.478], [4.603, 10.494, 7.544], [9.931, 5.625, 10.904], [6.742, 6.724, 6.461], [9.913, 8.779, 6.393], [4.023, 2.496, 7.777], [3.344, 0.761, 9.749], [8.652, 5.174, 15.458], [8.6, 0.763, 11.576], [9.682, 5.732, 13.401], [6.857, 8.356, 6.705], [1.515, 5.502, 13.764], [1.44, 7.409, 9.718], [9.597, 3.702, 9.035], [6.033, 7.106, 10.398], [1.055, 6.288, 7.271], [0.449, 5.606, 12.246], [7.816, 8.731, 13.896], [1.317, 7.613, 8.161], [8.885, 9.681, 11.287], [0.813, 2.128, 5.43], [10.371, 9.335, 10.734], [2.126, 0.716, 7.322], [4.115, 0.439, 12.319], [2.96, 2.717, 11.895], [6.137, 9.443, 5.709], [8.528, 3.405, 11.391], [1.982, 5.111, 11.332], [3.75, 10.201, 10.918], [0.384, 3.651, 12.27], [4.924, 0.072, 15.366], [5.452, 5.758, 6.832], [8.95, 4.505, 10.264], [3.242, 7.932, 6.04], [4.287, 6.706, 6.225], [5.067, 9.46, 10.388], [4.372, 2.923, 6.234], [5.309, 5.519, 8.438], [1.715, 3.484, 11.295], [7.67, 5.228, 9.601], [6.68, 9.557, 17.825], [7.524, 5.577, 19.118], [2.412, 3.353, 22.911], [4.162, 4.767, 23.396], [0.348, 5.466, 15.408], [9.306, 2.53, 20.251], [4.162, 10.014, 23.41], [5.916, 5.879, 23.116], [5.741, 7.977, 20.923], [9.41, 3.349, 22.915], [0.662, 4.765, 23.396], [1.103, 3.094, 17.34], [9.749, 2.71, 18.019], [2.411, 0.627, 23.114], [0.278, 5.8, 19.564], [4.16, 8.64, 24.882], [8.605, 3.275, 16.376], [7.658, 3.392, 24.869], [2.95, 0.471, 15.794], [1.946, 3.97, 18.954], [9.412, 2.098, 24.498], [2.411, 8.601, 22.926], [4.158, 3.395, 24.867], [0.663, 10.013, 23.41], [7.459, 6.76, 21.164], [0.444, 7.41, 20.899], [9.184, 4.508, 19.925], [5.033, 8.286, 17.683], [2.377, 4.559, 16.329], [7.664, 4.765, 23.4], [0.661, 6.199, 24.927], [7.572, 9.418, 21.159], [4.162, 0.956, 24.927], [5.909, 3.355, 22.912], [5.909, 8.602, 22.927], [0.932, 4.736, 21.27], [6.432, 4.466, 20.265], [0.662, 0.955, 24.928], [0.664, 3.394, 24.867], [10.109, 9.325, 17.655], [2.412, 7.346, 24.506], [4.06, 3.981, 21.297], [7.667, 6.199, 24.93], [9.412, 0.622, 23.119], [5.914, 0.627, 23.116], [4.267, 6.919, 21.565], [2.163, 1.511, 17.278], [0.054, 3.456, 15.644], [0.614, 1.963, 20.766], [9.413, 5.877, 23.112], [9.41, 8.598, 22.925], [4.162, 6.2, 24.926], [5.72, 2.838, 20.843], [7.66, 10.012, 23.412], [5.912, 2.103, 24.497], [5.931, 1.569, 19.058], [2.206, 3.223, 20.844], [8.597, 0.748, 19.156], [8.517, 9.352, 15.26], [2.413, 2.104, 24.496], [3.573, 1.64, 20.123], [2.41, 5.879, 23.111], [0.276, 7.554, 15.554], [3.034, 9.039, 15.074], [8.94, 8.008, 20.904], [7.662, 0.954, 24.932], [9.413, 7.345, 24.506], [0.662, 8.64, 24.882], [5.914, 7.348, 24.508], [9.104, 6.979, 19.14], [7.657, 8.639, 24.883], [3.903, 10.157, 17.871], [7.519, 4.326, 17.606], [4.486, 5.169, 13.34], [4.784, 8.93, 14.471], [2.997, 5.493, 17.804], [7.531, 1.532, 16.609], [0.312, 1.239, 12.866], [7.561, 7.155, 14.095], [4.47, 9.962, 21.243], [8.652, 2.421, 14.146], [4.217, 7.974, 13.059], [5.506, 7.859, 15.692], [1.918, 9.78, 20.111], [10.226, 9.188, 15.977], [6.43, 9.455, 13.575], [2.281, 6.421, 19.318], [7.608, 2.191, 21.159], [4.14, 8.436, 19.526], [6.174, 7.162, 18.864], [3.076, 6.299, 12.794], [4.452, 4.763, 18.228], [0.86, 10.427, 15.448], [9.408, 2.156, 12.582], [8.875, 8.913, 12.713], [3.494, 7.054, 17.087], [3.471, 10.377, 19.69], [1.015, 7.28, 12.196], [0.415, 5.494, 17.503], [7.178, 0.715, 18.153], [2.549, 7.607, 20.962]]}, "structure_after_r2SCAN": {"cell_angstrom": [10.5, 10.5, 30.0], "elements": "O Si O O O O Si O O O Si O O O Si O O Si O Si O Si O O O Si O Si Si O Si Si O O O O Si O O O O O Si O O O O O Si Si Si Si O O O O O O O O Si O O Si Si Si O O Si O Si O O Hf O Hf Hf Hf Hf O Hf O Hf Hf O O Hf O Hf O Hf O Hf O O Hf O O O Hf O Hf O O O O O O O O O O Hf O O O O O O O O O O O Hf Hf Hf O Hf O O Hf O O O O Hf O Hf O Hf O O O O O Mo Mo O O O O O O O O Mo O O O O O Sc O O Mo O O Mo O O Mo Sc", "tags": "01010000100110100100010101110100001000111101111011010101101111101001001111221122122112121211222211111221222112212122211112221221111212111222212111111111111111111111111111111", "positions_angstrom": [[2.121, 7.28, 5.068], [6.247, 8.552, 9.799], [10.264, 1.556, 7.803], [3.409, 1.548, 14.456], [2.691, 8.242, 7.558], [8.355, 8.876, 6.623], [4.831, 10.38, 5.952], [0.05, 10.174, 5.842], [5.297, 2.638, 12.811], [6.27, 8.581, 8.191], [0.687, 0.964, 6.58], [2.396, 9.219, 11.227], [1.33, 2.699, 9.884], [10.127, 7.461, 5.439], [1.072, 8.312, 11.019], [0.096, 8.623, 7.855], [5.405, 4.219, 6.218], [6.089, 5.554, 9.849], [1.073, 3.748, 7.408], [0.381, 2.865, 8.562], [3.674, 9.359, 5.374], [7.947, 5.67, 13.97], [3.021, 3.514, 5.545], [7.652, 9.143, 10.33], [0.8, 4.905, 5.084], [5.479, 4.234, 12.563], [6.868, 4.804, 13.184], [3.901, 1.808, 12.958], [0.868, 6.426, 5.652], [5.419, 4.592, 10.966], [1.425, 3.586, 5.833], [3.498, 0.993, 8.175], [4.831, 1.484, 5.478], [4.603, 10.494, 7.544], [9.836, 5.599, 10.898], [6.742, 6.724, 6.461], [9.913, 8.779, 6.393], [4.023, 2.496, 7.777], [3.304, 0.725, 9.738], [8.36, 5.053, 15.407], [8.571, 0.78, 11.453], [9.474, 5.68, 13.368], [6.857, 8.356, 6.705], [1.292, 5.383, 13.741], [1.397, 7.4, 9.724], [9.6, 3.682, 9.06], [6.064, 7.068, 10.408], [1.055, 6.288, 7.271], [0.297, 5.543, 12.256], [7.672, 8.773, 14.04], [1.317, 7.613, 8.161], [8.79, 9.678, 11.322], [0.813, 2.128, 5.43], [10.275, 9.258, 10.843], [2.126, 0.716, 7.322], [4.124, 0.356, 12.255], [2.776, 2.565, 12.068], [6.137, 9.443, 5.709], [8.387, 3.395, 11.381], [1.872, 4.989, 11.348], [3.687, 10.136, 10.882], [0.224, 3.542, 12.235], [4.66, -0.606, 16.064], [5.452, 5.758, 6.832], [8.879, 4.457, 10.259], [3.242, 7.932, 6.04], [4.287, 6.706, 6.225], [4.968, 9.348, 10.344], [4.372, 2.923, 6.234], [5.309, 5.519, 8.438], [1.613, 3.363, 11.347], [7.611, 5.159, 9.568], [6.307, 9.213, 17.873], [6.918, 5.309, 18.978], [1.812, 2.972, 22.873], [3.562, 4.386, 23.359], [0.044, 5.256, 15.355], [8.758, 2.227, 20.098], [3.562, 9.634, 23.373], [5.316, 5.498, 23.079], [5.176, 7.631, 20.841], [8.81, 2.969, 22.877], [0.062, 4.384, 23.359], [0.707, 2.919, 17.254], [9.317, 2.455, 17.874], [1.811, 0.246, 23.077], [-0.294, 5.476, 19.532], [3.56, 8.26, 24.844], [8.176, 3.049, 16.262], [7.058, 3.011, 24.832], [2.846, 0.285, 15.862], [1.374, 3.758, 18.944], [8.812, 1.718, 24.461], [1.811, 8.22, 22.889], [3.558, 3.014, 24.83], [0.063, 9.632, 23.373], [6.867, 6.392, 21.071], [-0.165, 7.028, 20.922], [8.595, 4.199, 19.803], [4.535, 8.202, 17.546], [1.923, 4.431, 16.241], [7.064, 4.384, 23.362], [0.061, 5.818, 24.89], [6.981, 9.056, 21.133], [3.562, 0.575, 24.889], [5.309, 2.974, 22.875], [5.309, 8.222, 22.889], [0.346, 4.402, 21.235], [5.824, 4.124, 20.066], [0.062, 0.574, 24.891], [0.064, 3.013, 24.83], [9.954, 8.938, 17.828], [1.812, 6.965, 24.468], [3.488, 3.648, 21.254], [7.067, 5.818, 24.893], [8.812, 0.241, 23.082], [5.314, 0.247, 23.079], [3.685, 6.589, 21.491], [2.029, 1.579, 17.08], [-0.339, 3.275, 15.555], [0.049, 1.654, 20.65], [8.813, 5.496, 23.075], [8.81, 8.218, 22.888], [3.562, 5.819, 24.888], [5.164, 2.518, 20.742], [7.06, 9.632, 23.375], [5.312, 1.722, 24.46], [5.385, 1.283, 18.903], [1.638, 2.915, 20.782], [8.048, 0.53, 19.0], [8.407, 9.322, 15.404], [1.813, 1.723, 24.458], [3.0, 1.298, 20.115], [1.81, 5.498, 23.074], [0.018, 7.356, 15.556], [2.896, 9.14, 14.533], [8.348, 7.652, 20.85], [7.062, 0.573, 24.894], [8.813, 6.964, 24.468], [0.062, 8.26, 24.844], [5.314, 6.967, 24.47], [8.544, 6.662, 19.07], [7.057, 8.258, 24.846], [3.095, 9.859, 17.918], [7.039, 4.103, 17.422], [4.256, 4.933, 13.313], [4.604, 8.616, 14.391], [2.407, 5.454, 17.738], [7.071, 1.322, 16.505], [0.072, 1.208, 13.089], [7.437, 7.187, 14.137], [3.896, 9.593, 21.257], [8.25, 2.332, 14.05], [4.291, 7.666, 12.938], [4.975, 7.381, 15.594], [1.328, 9.407, 20.247], [10.079, 8.96, 16.15], [6.226, 9.479, 13.89], [1.675, 6.241, 19.28], [7.046, 1.909, 21.02], [3.676, 8.195, 19.445], [5.608, 6.901, 18.706], [2.902, 6.114, 12.79], [3.844, 4.721, 18.198], [0.813, 10.126, 15.71], [9.22, 2.121, 12.604], [8.637, 9.06, 12.805], [2.879, 7.018, 17.018], [2.866, 10.024, 19.755], [0.932, 7.201, 12.197], [0.021, 5.3, 17.45], [6.628, 0.419, 17.995], [1.945, 7.292, 20.977]]}, "run_times": ["melt and quench of 2 cells with the learned potential PET-MAD, 64 runs (173 atoms): 3,276 to 6,754 s each on 4 vCPUs (AMD EPYC).", "r²SCAN relaxation, 128 runs (173 atoms): 110 to 1,056 s each on 16 vCPUs (AMD EPYC, Intel Xeon).", "HSE06 single point, 4 runs (173 atoms): 512 to 878 s each on 16 vCPUs (AMD EPYC, Intel Xeon)."]}